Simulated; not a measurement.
{"formula": "Zr3Ti4", "space_group": "P6_3/m", "property": "Bader charges", "method": {"name": "r²SCAN, with Bader's analysis of an all-electron density by linearised augmented plane waves (LAPW), on the structure that was relaxed by PAW", "program": "The DFT code, after a first analysis in the DFT code", "known_error": "LAPW is used since a first analysis by PAW showed a very flat density between the atoms. There a small change of the density can create, remove or multiply the electrons outside the atoms, and the DFT code warns that even a small error or strain can change an atom's charge by over 1 e. We give no figure for LAPW's own error, and these values are for one functional, one volume and one k-mesh, and for its default basis. A larger basis can still change or remove a faint maximum."}, "notes": ["Sites are numbered by element in the order of the structure's list, and are given only where an element's atoms differ by 0.05 e or more.", "A Bader charge is not an oxidation state: in a salt it's usually smaller, and in an alloy it also counts how the atoms share the space.", "Our own script averages the atoms' charges, and gives any maximum of the density on a bond between two like atoms of a non-metal or metalloid to those atoms.", "Electrons between the atoms, as in an electride, count as an atom's unless the density has a maximum there."], "values": {"mean_charges_e": {"Zr": -0.32, "Ti": 0.28}, "charges_of_unlike_sites_e": {"Ti1": 0.42, "Ti2": 0.24}, "mean_basin_volumes_Å3": {"Zr": 24.2, "Ti": 16.5}, "electrons_outside_the_atoms_per_formula_unit": 0.18}, "structure": {"cell": {"a": 8.212, "c": 4.779}, "sites": [["Zr", "6h", 0.061, 0.2589, 0.25], ["Ti", "2c", "1/3", "2/3", 0.25], ["Ti", "6h", 0.5038, 0.3965, 0.25]], "relaxed_in": "r²SCAN", "starting_structure": "a calculated one from the Open Quantum Materials Database"}, "ground_state": {"method": "r²SCAN", "program": "dft", "energy_above_hull_meV_per_atom": 55, "magnetic_order": "none"}, "notes_on_the_results": {"notes": ["The density has maxima away from the nuclei, whose 0.18 electrons per formula unit belong to no atom.", "Those maxima are faint: on the way to a nearby nucleus the density falls by at most 0.036%. The charges of a formula unit's atoms add up to the electrons outside the atoms, and so depend on them too.", "A run by PAW on the same build, with a cutoff of 700 eV, has 0.18 electrons per formula unit outside the atoms, and the same charges within 0.01 e."]}, "run_times": {"this_property": ["r²SCAN single point with Bader charges (14 atoms, 396 k-points): 37 s on 16 vCPUs (Intel Xeon).", "r²SCAN all-electron LAPW single point with Bader charges (14 atoms, 396 k-points): 6.0 min on 4 vCPUs (Intel Xeon).", "r²SCAN single point with Bader charges (14 atoms, 396 k-points, 700 eV cutoff): 71 s on 4 vCPUs (Intel Xeon).", "Together these used 39 vCPU-minutes."]}}